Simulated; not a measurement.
{"formula": "RbBaCrS4", "space_group": "P2_1/m", "property": "band gap", "method": {"name": "HSE06, without phonons or spin–orbit coupling", "program": "dft", "known_error": "In our tests on 44 magnetic insulators of 3d metals, HSE06 missed the measured gap, mostly an edge of absorption, by 0.7 eV on average, and was usually too wide."}, "notes": ["HSE06 can open a false gap in a magnetic chalcogenide, pnictide or intermetallic compound of V, Cr, Fe, Co or Ni that is really a metal, or make a real gap far too wide: in one of our tests three times the measured one.", "Coordinates of k are in the reciprocal axes of the conventional cell.", "The remaining notes are on the crystal's structure and ground state.", "Without a U, r²SCAN+rVV10 can turn an insulating sulfide or selenide with moments into a metal, as r²SCAN did GaV₄S₈ in our tests, though most such metals had no gap in HSE06 either.", "r²SCAN+rVV10 can give a metal moments that are too large, or that the real one lacks, and can choose the wrong order."], "values": {"band_gap_eV": 1.0, "gap_type": "direct", "valence_top_at": "Γ", "conduction_bottom_at": "Γ", "least_direct_gap_eV": 1.0}, "structure": {"cell": {"a": 6.495, "b": 6.656, "c": 9.414, "beta": 110.13}, "sites": [["Rb", "2e", 0.1532, 0.25, 0.4036], ["Ba", "2e", 0.28, 0.25, 0.9731], ["Cr", "2e", 0.6623, 0.25, 0.7786], ["S", "2e", 0.8238, 0.25, 0.0217], ["S", "2e", 0.8892, 0.25, 0.6649], ["S", "4f", 0.4564, 0.5031, 0.7255]], "relaxed_in": "r²SCAN+rVV10", "starting_structure": "a calculated one from the Alexandria database"}, "ground_state": {"method": "r²SCAN+rVV10", "program": "dft", "energy_above_hull_meV_per_atom": 75, "band_gap_eV": 0.0, "magnetic_order": "ferromagnetic"}, "notes_on_the_results": {"notes": ["Both edges belong to the majority spin.", "The conduction bands are as low at a point near k = (0.15, 0, −0.17), to within 0.01 eV.", "The structure was relaxed as a metal's, since r²SCAN+rVV10 leaves it no gap."]}, "run_times": {"this_property": ["HSE06 single point with band energies (14 atoms, 36 k-points, bands at 15 k-points, spin-polarised): 36 s on 16 vCPUs (AMD EPYC).", "HSE06 single point with band energies (14 atoms, 36 k-points, bands at 15 k-points, spin-polarised): 33 s on 32 vCPUs (AMD EPYC).", "PBEsol+U single point, 4 runs (14 atoms, 12 k-points, spin-polarised): 9 to 20 s each on 4 vCPUs (Intel Xeon), summing to 56 s.", "PBEsol+U search for the lowest filling of the orbitals (14 atoms, 12 k-points, spin-polarised, light settings): 3.0 min on 4 vCPUs (Intel Xeon).", "Together these used 43 vCPU-minutes."]}}